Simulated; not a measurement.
{"formula": "PtSeO3", "space_group": "P2_1/m", "property": "Seebeck coefficient against doping and temperature", "of": {"carriers": "electrons"}, "method": {"name": "Boltzmann equation at a constant relaxation time, on HSE06's bands with spin–orbit coupling, as our own script fitted them to its levels and r²SCAN's", "program": "The DFT code and BoltzTraP2 26.3.1", "known_error": "In our only tests with gaps over 1 eV in r²SCAN, on three oxides and TiCoSb, whose gaps reach 2.2 eV, it fell short of all 14 measured coefficients, typically by a third."}, "notes": ["BoltzTraP2 interpolated the bands from 327 k-points that symmetry leaves distinct, and misses further points near the edges by about 1 meV.", "Each mass is that of one parabolic band with as many electrons and the same conductivity or Seebeck coefficient.", "The values without an axis are for grains of all orientations side by side. In so low a symmetry the axes are the conductivity's principal ones, which are found anew at each doping and temperature.", "While one sign of carrier conducts, the coefficient depends on how the relaxation time changes with energy, and not on its length. The second set of values has scattering in proportion to the density of states, which in doped crystals missed measurements by more, nearly always falling short, and sometimes had the wrong sign.", "Doping only moves the Fermi level in the static crystal's bands, which is crude at 10²¹ per cm³. Phonon drag and polarons are left out, and whether the crystal can be so doped or so heated isn't calculated.", "The remaining notes are on the crystal's structure and ground state.", "In our tests on compounds of Rh, Ir, Pd, Pt or Au with oxygen or a halogen, the gap in r²SCAN+rVV10 was typically 30 to 50% narrower than HSE06's, which may itself be too wide."], "caution": "Some of these results are doubtful; see the notes after them.", "values": {"net_doping_per_cm3": [1e+18, 1e+19, 1e+20, 1e+21], "seebeck_coefficient_microvolt_per_K": {"300 K": [-624, -426, -232, -75], "600 K": [-712, -514, -318, -141], "900 K": [-770, -571, -374, -189]}, "seebeck_coefficient_with_scattering_by_density_of_states_microvolt_per_K": {"300 K": [-577, -380, -188, -29], "600 K": [-657, -459, -262, -87], "900 K": [-714, -516, -319, -140]}, "seebeck_coefficient_by_axis_microvolt_per_K": {"best conducting": {"300 K": [-618, -420, -226, -75], "600 K": [-709, -510, -315, -141], "900 K": [-767, -568, -372, -186]}, "second": {"300 K": [-632, -434, -240, -72], "600 K": [-718, -520, -323, -143], "900 K": [-779, -581, -384, -203]}, "third": {"300 K": [-658, -460, -261, -75], "600 K": [-725, -526, -328, -141], "900 K": [-773, -575, -378, -188]}}, "conductivity_over_relaxation_time_1e18_per_ohm_m_s": {"300 K": [0.018, 0.18, 1.8, 15], "600 K": [0.015, 0.15, 1.5, 13], "900 K": [0.013, 0.13, 1.3, 12]}, "conductivity_over_relaxation_time_by_axis_1e18_per_ohm_m_s": {"best conducting": {"300 K": [0.041, 0.41, 4.0, 31], "600 K": [0.033, 0.33, 3.2, 27], "900 K": [0.027, 0.27, 2.7, 25]}, "second": {"300 K": [0.0081, 0.081, 0.8, 6.6], "600 K": [0.0072, 0.072, 0.7, 6.0], "900 K": [0.0063, 0.063, 0.63, 5.7]}, "third": {"300 K": [0.0055, 0.055, 0.58, 5.9], "600 K": [0.0055, 0.055, 0.55, 5.0], "900 K": [0.0049, 0.048, 0.48, 4.5]}}, "fermi_level_above_the_conduction_band_bottom_eV": {"300 K": [-0.13, -0.07, 0.0, 0.11], "600 K": [-0.31, -0.19, -0.07, 0.09], "900 K": [-0.52, -0.34, -0.16, 0.05]}, "conductivity_mass_in_electron_masses": {"300 K": [1.5, 1.6, 1.6, 1.9], "600 K": [1.9, 1.9, 1.9, 2.2], "900 K": [2.2, 2.2, 2.2, 2.4]}, "seebeck_mass_in_electron_masses": {"300 K": [2.7, 2.7, 2.7, 2.6], "600 K": [2.7, 2.7, 2.7, 2.8], "900 K": [2.8, 2.8, 2.8, 2.9]}, "highest_power_factor_over_relaxation_time_1e10_W_per_m_K2_s": {"300 K": 11, "600 K": 26, "900 K": 42}, "doping_at_that_power_factor_per_cm3": {"300 K": 3e+20, "600 K": 9e+20, "900 K": 1e+21}, "seebeck_coefficient_at_that_power_factor_microvolt_per_K": {"300 K": -157, "600 K": -151, "900 K": -189}, "gap_of_these_bands_eV": 3.14}, "structure": {"cell": {"a": 4.091, "b": 6.773, "c": 5.256, "beta": 88.07}, "sites": [["Pt", "2a", 0, 0, 0], ["Se", "2e", 0.4951, 0.25, 0.6421], ["O", "2e", 0.2632, 0.25, 0.9481], ["O", "4f", 0.2672, 0.551, 0.3053]], "relaxed_in": "r²SCAN+rVV10", "starting_structure": "a calculated one from the Alexandria database"}, "ground_state": {"method": "r²SCAN+rVV10", "program": "dft", "energy_above_hull_meV_per_atom": 79, "magnetic_order": "none"}, "notes_on_the_results": {"notes": ["The bands are r²SCAN's, corrected by a fit to HSE06's own levels at 44 k-points. Near the edges the fit misses a point that is left out of it by about 7 meV, on average.", "The bands have a gap of 3.14 eV, against a gap of 1.91 eV in r²SCAN with spin–orbit coupling.", "Within 0.3 eV of their bottom, the conduction bands have minima at Γ (one valley).", "The highest power factor is sought among the dopings of 10¹⁷ to 10²¹ per cm³ that give the coefficient the carriers' own sign, and leave the Fermi level within 0.5 eV of the gap. At 900 K it is still rising at one of those limits."]}, "run_times": {"this_property": ["r²SCAN single point, 2 runs (10 atoms): 9 s (72 k-points) and 18 s (280 k-points) on 4 vCPUs (AMD EPYC).", "r²SCAN single point with band energies (10 atoms, 72 k-points, bands at 142 k-points): 9 s on 16 vCPUs (AMD EPYC).", "r²SCAN single point with band energies, 2 runs (10 atoms, 72 k-points): 11 s (bands at 15 k-points) and 13 s (bands at 34 k-points) on 4 vCPUs (AMD EPYC).", "r²SCAN+SOC single point with band energies, 6 runs (10 atoms, 72 k-points): from 12 s (bands at 14 k-points) to 36 s (bands at 123 k-points) on 16 vCPUs (Intel Xeon), summing to 2.1 min.", "Gaussian-process model of a hybrid's correction to the bands, 3 runs: 1 to 2 s each on 4 vCPUs (AMD EPYC), summing to 5 s.", "HSE06+SOC single point with band energies, 2 runs (10 atoms, 36 k-points, light settings): 1.8 min (bands at 12 k-points) and 2.0 min (bands at 18 k-points) on 16 vCPUs (Intel Xeon).", "BoltzTraP2, band interpolation and Boltzmann transport (10 atoms, 7 bands, 327 irreducible k-points): 4 s on 4 vCPUs (AMD EPYC).", "BoltzTraP2, band interpolation and search for valleys (10 atoms, 7 bands, 327 irreducible k-points): 2 s on 4 vCPUs (AMD EPYC).", "Together these used 1.7 vCPU-hours."]}}